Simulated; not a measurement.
{"material": "amorphous SiO₂/largely crystalline HfO₂ with an oxide layer of 50% Al and 50% Dy, at 3.6×10¹⁴ cations/cm²", "family": "thinner and thicker dipole layers between amorphous silica and largely crystalline hafnia", "design": {"dopant": "Al", "codopant": "Dy", "share": 50, "cations": 4}, "added_cations_1e14_per_cm2": {"Al": 1.81, "Dy": 1.81}, "method": "Learned potentials made this structure. NEP89 quenched the two films, and PET-MAD relaxed them, and then, with every mass set to 25 u, melted the middle of the stack at 5000 K, held it at 3200 K for 4.5 ps, cooled it to 1400 K in 9 ps and then to 100 K, and relaxed it. r²SCAN in our DFT code at 500 eV (PAW, Γ point, dipole correction) then relaxed it for up to 12 steps, towards 0.12 eV/Å. Atoms tagged 0 stayed where the potentials put them, and those tagged 2 moved as one body. The undoped stacks' and crystalline oxides' values were calculated beforehand in our DFT code, with the same PAW files. A threshold shift is the vacuum step of a blank, which is the same stack with a layer of HfO₂, less this stack's. The learned potential is poor for open 4f shells, so it melted Y in place of Dy, and only the DFT relaxation tells the two apart. There Dy is trivalent, with its 4f electrons held in the core, so their levels are left out of the gap. The blank's layer has as many cations as this one. What HSE06 adds to the blank is taken from a blank with eight. No cell was tested for whether bonds still join the silica to the hafnia.", "check_against_measurements": "At this dose the method failed its check. With La, Al and Y, mean shifts from the blank were 0.165 V off, where predicting no shift gives 0.166, though the three came out in the measured order. From the stack with no layer, which wasn't the check's zero, they were 0.05 V off. The measured values were interpolated or scaled from other doses, and the other elements and quantities are unchecked at this one. Measured with Al alone, in other stacks: +40 mV for each 10¹⁴/cm² (Suarez-Segovia et al., IEEE Electron Device Letters), and +0.12 V for 0.56 nm of its oxide (Zheng et al., IEEE Transactions on Electron Devices, 2022). Measured with Dy alone, in other stacks: about −0.25 V from a 1 nm cap, of which an unknown share reached the interface (Van Elshocht et al., Journal of Vacuum Science and Technology B 27, 209, 2009).", "limits": "There is no silicon channel, gate metal or fixed charge, and the layer was put at the interface by hand. The potentials have no explicit long-range electrostatics. PET-MAD's energies favour large dipoles more than r²SCAN's do, so it probably exaggerates differences between layers. The slab's free faces can set its gap. The melt's height is fixed by an assumed volume for each oxide, which the added thickness mostly repeats.", "note": "This is one small glass. Its step scatters from glass to glass by 0.6 to 1.2 V, depending on the layer, so only the mean of many is a prediction. A state's shares are as our DFT code divides it among the atoms, and another division would give other shares.", "caution": "Some of these results are doubtful; see the notes after them.", "zero_of_the_shifts": "The blank only adds HfO₂ to HfO₂, which should shift nothing, yet its vacuum step lies 0.21 ± 0.05 V from that of the stack with no layer, for an unknown cause. So the zero of these shifts is unsure by about that much, and those from the blank were mostly more negative than the measured ones. This layer's mean shift is negative from the blank and positive from the stack with no layer, so the calculation doesn't show which way it moves a threshold.", "threshold_shift_of_all_cells_V": {"mean": -0.112, "standard_error": 0.088, "cells": 124, "mean_from_the_stack_with_no_layer": 0.103}, "r2SCAN": {"vacuum_step_hafnia_less_silica_eV": -1.164, "slab_gap_eV": 3.841, "highest_filled_state_shares": {"O": 0.95, "Si": 0.02, "Hf": 0.01, "Dy": 0.01, "Al": 0.0}, "lowest_empty_state_shares": {"O": 0.4, "Si": 0.0, "Hf": 0.6, "Dy": 0.0, "Al": 0.0}, "threshold_shift_V": -0.719, "largest_force_left_eV_per_angstrom": 0.058, "dopants": {"Al": {"effective_coordination_number": 3.92, "oxygen_bond_angstrom": 1.777, "share_of_its_oxygens_on_Si": 0.38, "share_of_its_oxygens_on_Hf": 0.62}, "Dy": {"effective_coordination_number": 4.34, "oxygen_bond_angstrom": 2.236, "share_of_its_oxygens_on_Si": 0.7, "share_of_its_oxygens_on_Hf": 0.5}}, "Si_O_Si_bridges": 42, "oxygens_on_one_Si": 12, "O_O_bonds": 0}, "structure_from_the_learned_potentials": {"cell_angstrom": [10.5, 10.5, 28.0], "elements": "O O Si O O O O Si O O O Si O O O Si O Si Si O O O O O O O Si O Si Si O O O Si O O Si O Si O Si O O O O Si O O Si O Si O O O O Si O O Si O O Si Si O O Si Si O Si Si O O O Hf O Hf O Hf Hf Hf Hf Hf O O O O O Hf O O O O O O O Hf O Hf O Hf O Hf O O Hf O Hf O Hf O O O Hf O O O O Hf O O O O O Hf O Hf Hf O O O Hf O Hf O O O O Hf O Hf O O O O O Dy Al O Al O O O O Dy", "tags": "0111011001111001111101001101100101010000011001100000110001111011000011011112221212222212111212112221222111221211112221221212112112111111222221211111111111", "positions_angstrom": [[8.967, 6.445, 8.381], [0.162, 8.05, 14.959], [1.4, 3.901, 12.292], [5.021, 6.678, 10.049], [9.405, 0.626, 8.267], [7.846, 5.521, 12.453], [9.152, 4.736, 10.403], [9.169, 3.607, 6.512], [5.308, 5.463, 5.554], [3.95, 4.015, 14.764], [8.923, 7.747, 12.951], [7.731, 7.092, 12.054], [3.624, 7.921, 11.924], [7.286, 8.563, 8.145], [1.901, 3.538, 7.794], [4.752, 0.056, 15.503], [7.087, 10.342, 9.744], [2.043, 4.352, 9.212], [8.724, 0.015, 9.579], [2.831, 9.614, 9.989], [4.008, 9.13, 7.634], [3.638, 4.69, 9.31], [6.119, 5.39, 7.986], [0.86, 5.498, 9.055], [4.917, 10.216, 11.442], [9.063, 1.134, 10.684], [3.455, 10.267, 8.63], [8.264, 3.023, 12.316], [3.434, 9.555, 11.501], [6.698, 5.622, 6.434], [3.082, 10.198, 5.472], [1.756, 2.531, 12.975], [2.336, 0.606, 7.806], [9.193, 7.358, 14.531], [7.866, 4.524, 6.087], [3.689, 1.29, 15.588], [9.377, 0.523, 6.64], [7.292, 7.122, 6.079], [1.704, 3.716, 6.192], [3.676, 7.601, 5.338], [1.979, 0.696, 6.211], [3.864, 9.165, 15.097], [6.204, 7.567, 12.328], [3.804, 6.419, 7.518], [4.608, 0.813, 9.152], [3.646, 5.233, 13.791], [7.911, 7.936, 15.317], [8.884, 2.026, 6.188], [8.414, 7.812, 9.056], [9.402, 3.874, 8.098], [4.685, 5.792, 8.709], [0.396, 0.261, 6.063], [1.682, 3.744, 10.674], [2.202, 5.178, 13.003], [2.661, 4.949, 5.629], [9.754, 5.168, 9.002], [0.123, 4.007, 5.83], [10.369, 4.407, 12.627], [7.844, 1.62, 11.662], [4.648, 5.52, 12.523], [7.862, 7.277, 10.473], [7.172, 8.71, 6.511], [8.911, 4.43, 11.944], [6.395, 1.915, 10.917], [8.358, 9.813, 6.142], [4.127, 9.036, 6.017], [3.829, 6.07, 5.935], [2.122, 2.226, 5.635], [4.898, 6.87, 11.667], [5.739, 0.571, 10.305], [5.762, 9.239, 5.845], [9.389, 9.016, 9.56], [0.349, 3.163, 15.513], [7.24, 3.058, 17.383], [9.912, 0.611, 14.589], [3.856, 9.451, 21.127], [0.354, 5.57, 22.607], [2.103, 1.615, 22.23], [8.042, 1.135, 14.687], [7.351, 4.207, 21.137], [5.54, 5.818, 18.487], [2.104, 6.867, 22.235], [9.094, 5.617, 20.655], [7.356, 8.015, 22.662], [9.091, 0.367, 20.644], [0.353, 8.013, 22.657], [3.805, 10.243, 18.955], [0.353, 4.204, 21.132], [7.212, 9.629, 18.924], [9.384, 5.796, 14.862], [7.419, 1.764, 19.009], [5.606, 8.337, 20.846], [9.17, 4.248, 17.163], [2.102, 5.616, 20.651], [2.362, 7.577, 16.92], [0.482, 8.582, 17.017], [7.351, 2.762, 22.659], [7.353, 9.453, 21.127], [9.1, 3.091, 20.843], [9.114, 5.708, 18.603], [9.102, 8.337, 20.843], [0.352, 9.452, 21.128], [7.348, 0.32, 22.601], [0.421, 4.535, 19.062], [7.115, 8.463, 17.036], [0.431, 9.637, 18.969], [9.099, 1.616, 22.229], [5.602, 3.09, 20.845], [1.974, 0.478, 18.476], [5.605, 5.619, 20.653], [2.472, 2.27, 17.695], [6.092, 0.434, 14.746], [0.756, 3.346, 17.469], [0.209, 6.9, 18.18], [3.855, 0.317, 22.6], [2.105, 3.088, 20.84], [0.354, 2.76, 22.652], [8.968, 0.415, 18.465], [5.6, 0.368, 20.641], [3.854, 8.012, 22.657], [7.339, 4.462, 19.003], [2.104, 8.337, 20.843], [7.536, 6.916, 18.266], [5.605, 6.866, 22.24], [5.5, 9.88, 16.899], [3.965, 3.382, 16.678], [5.601, 1.613, 22.23], [9.079, 9.244, 17.214], [8.032, 1.13, 16.788], [0.345, 0.32, 22.6], [5.694, 0.523, 18.604], [7.702, 0.549, 12.799], [2.29, 6.044, 18.514], [0.077, 1.666, 18.376], [3.947, 6.982, 18.914], [2.264, 4.717, 16.981], [7.35, 5.57, 22.617], [9.102, 6.868, 22.239], [3.85, 2.76, 22.659], [3.854, 4.204, 21.134], [2.1, 0.365, 20.647], [1.526, 10.247, 16.643], [3.853, 5.57, 22.609], [3.938, 4.443, 18.895], [3.547, 6.638, 14.658], [1.407, 1.288, 14.62], [9.363, 4.143, 15.327], [2.412, 9.967, 12.683], [3.944, 7.667, 16.118], [7.928, 3.123, 15.202], [5.727, 4.479, 16.928], [5.455, 7.211, 16.828], [5.39, 2.107, 17.449], [2.163, 8.146, 13.826]]}, "structure_after_r2SCAN": {"cell_angstrom": [10.5, 10.5, 28.0], "elements": "O O Si O O O O Si O O O Si O O O Si O Si Si O O O O O O O Si O Si Si O O O Si O O Si O Si O Si O O O O Si O O Si O Si O O O O Si O O Si O O Si Si O O Si Si O Si Si O O O Hf O Hf O Hf Hf Hf Hf Hf O O O O O Hf O O O O O O O Hf O Hf O Hf O Hf O O Hf O Hf O Hf O O O Hf O O O O Hf O O O O O Hf O Hf Hf O O O Hf O Hf O O O O Hf O Hf O O O O O Dy Al O Al O O O O Dy", "tags": "0111011001111001111101001101100101010000011001100000110001111011000011011112221212222212111212112221222111221211112221221212112112111111222221211111111111", "positions_angstrom": [[8.967, 6.445, 8.381], [0.196, 8.001, 14.972], [1.414, 3.872, 12.276], [5.023, 6.685, 10.043], [9.405, 0.626, 8.267], [7.854, 5.52, 12.445], [9.141, 4.739, 10.394], [9.169, 3.607, 6.512], [5.308, 5.463, 5.554], [4.0, 3.971, 14.737], [8.937, 7.735, 12.964], [7.742, 7.092, 12.06], [3.637, 7.911, 11.932], [7.286, 8.563, 8.145], [1.901, 3.538, 7.794], [4.824, -0.015, 15.506], [7.084, 10.348, 9.736], [2.044, 4.35, 9.21], [8.722, 0.018, 9.58], [2.838, 9.605, 9.993], [4.008, 9.13, 7.634], [3.636, 4.694, 9.305], [6.119, 5.39, 7.986], [0.86, 5.498, 9.055], [4.921, 10.207, 11.439], [9.058, 1.144, 10.676], [3.455, 10.267, 8.63], [8.285, 3.029, 12.316], [3.442, 9.541, 11.506], [6.698, 5.622, 6.434], [3.082, 10.198, 5.472], [1.729, 2.488, 12.951], [2.336, 0.606, 7.806], [9.24, 7.306, 14.529], [7.866, 4.524, 6.087], [3.782, 1.236, 15.556], [9.377, 0.523, 6.64], [7.292, 7.122, 6.079], [1.704, 3.716, 6.192], [3.676, 7.601, 5.338], [1.979, 0.696, 6.211], [3.931, 9.106, 15.099], [6.212, 7.562, 12.333], [3.804, 6.419, 7.518], [4.608, 0.813, 9.152], [3.684, 5.195, 13.769], [7.971, 7.851, 15.355], [8.884, 2.026, 6.188], [8.414, 7.812, 9.056], [9.402, 3.874, 8.098], [4.685, 5.792, 8.709], [0.396, 0.261, 6.063], [1.69, 3.719, 10.66], [2.24, 5.119, 12.993], [2.661, 4.949, 5.629], [9.754, 5.168, 9.002], [0.123, 4.007, 5.83], [10.397, 4.417, 12.592], [7.85, 1.63, 11.667], [4.673, 5.497, 12.492], [7.869, 7.287, 10.48], [7.172, 8.71, 6.511], [8.927, 4.436, 11.938], [6.394, 1.913, 10.932], [8.358, 9.813, 6.142], [4.127, 9.036, 6.017], [3.829, 6.07, 5.935], [2.122, 2.226, 5.635], [4.911, 6.865, 11.663], [5.737, 0.572, 10.308], [5.762, 9.239, 5.845], [9.39, 9.018, 9.557], [0.393, 3.111, 15.506], [7.295, 3.028, 17.384], [9.972, 0.539, 14.59], [3.909, 9.446, 21.127], [0.407, 5.565, 22.607], [2.156, 1.609, 22.23], [8.11, 1.08, 14.693], [7.404, 4.202, 21.137], [5.597, 5.786, 18.48], [2.157, 6.862, 22.235], [9.147, 5.612, 20.656], [7.409, 8.01, 22.662], [9.144, 0.361, 20.644], [0.406, 8.007, 22.658], [3.859, 10.228, 18.967], [0.406, 4.199, 21.132], [7.269, 9.607, 18.93], [9.439, 5.74, 14.819], [7.482, 1.743, 19.008], [5.659, 8.331, 20.846], [9.229, 4.23, 17.15], [2.156, 5.611, 20.652], [2.406, 7.522, 16.891], [0.53, 8.543, 17.024], [7.404, 2.757, 22.66], [7.406, 9.448, 21.127], [9.153, 3.085, 20.844], [9.166, 5.676, 18.607], [9.156, 8.332, 20.843], [0.405, 9.447, 21.129], [7.401, 0.315, 22.602], [0.472, 4.503, 19.056], [7.169, 8.428, 17.05], [0.493, 9.608, 18.964], [9.152, 1.611, 22.23], [5.655, 3.085, 20.846], [2.033, 0.447, 18.461], [5.658, 5.614, 20.654], [2.526, 2.224, 17.65], [6.197, 0.3, 14.777], [0.808, 3.314, 17.457], [0.258, 6.873, 18.199], [3.908, 0.312, 22.6], [2.158, 3.082, 20.841], [0.407, 2.755, 22.653], [9.03, 0.387, 18.466], [5.654, 0.362, 20.642], [3.907, 8.006, 22.658], [7.4, 4.436, 18.998], [2.157, 8.332, 20.843], [7.589, 6.894, 18.283], [5.658, 6.861, 22.24], [5.533, 9.832, 16.928], [4.024, 3.332, 16.653], [5.654, 1.608, 22.23], [9.13, 9.215, 17.217], [8.086, 1.088, 16.797], [0.398, 0.314, 22.6], [5.752, 0.497, 18.604], [7.735, 0.55, 12.796], [2.338, 6.006, 18.507], [0.142, 1.637, 18.372], [3.995, 6.947, 18.882], [2.327, 4.674, 16.978], [7.403, 5.565, 22.618], [9.155, 6.862, 22.239], [3.903, 2.754, 22.66], [3.907, 4.198, 21.134], [2.154, 0.359, 20.647], [1.604, 10.187, 16.637], [3.906, 5.564, 22.609], [3.989, 4.418, 18.905], [3.598, 6.592, 14.64], [1.462, 1.243, 14.606], [9.412, 4.1, 15.321], [2.437, 9.945, 12.709], [4.0, 7.602, 16.114], [7.984, 3.073, 15.207], [5.774, 4.443, 16.926], [5.518, 7.161, 16.817], [5.447, 2.07, 17.443], [2.213, 8.146, 13.877]]}, "notes_on_the_results": {"known_limit": "Where our DFT code holds a lanthanide's 4f shell in the core, it uses pslibrary's PAW files with an added f projector. That projector was set by agreement with VASP, so a repeat in VASP isn't wholly independent. "}, "run_times": ["melt and quench of 2 cells with the learned potential PET-MAD, 64 runs (154 atoms): 1,965 to 4,939 s each on 4 vCPUs (AMD EPYC, Intel Xeon).", "r²SCAN relaxation in our DFT code, 126 runs (154 atoms): 100 to 594 s each on 16 vCPUs (AMD EPYC, Intel Xeon).", "HSE06 single point in our DFT code, 4 runs (154 atoms): 413 to 609 s each on 16 vCPUs (AMD EPYC)."]}